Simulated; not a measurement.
{"formula": "C7H6AgF3N4O3S", "space_group": "P2_1", "property": "relaxed structure and formation energy", "method": {"name": "r²SCAN+rVV10", "program": "dft", "known_error": "On molecular and organic crystals with hydrogen in our tests, none with a Hubbard U, it put 14 formation energies 0.1 eV per atom below their measured enthalpies, and made volumes 5% too small, on average. Its competing phases and elements may have used any of our builds. Put on one zero, their energies agreed within 0.13 meV per atom in nine of ten, but about one magnetic run in fifty ended in another state."}, "notes": ["DFT took every step of the relaxation. No distortion of lower symmetry was looked for, except any that an order of spins or orbitals brings, so the crystal may be unstable against one.", "The hull is built from a list of measured and predicted phases of these elements, in the same method. Most of those were relaxed by a learned potential and then loosely by DFT, which in a few left the potential's cell as it was.", "In our tests the cohesive energies of 22 transition metals missed by 0.4 eV per atom on average, and a compound carries its elements' errors in proportion.", "The formation energy leaves out zero-point energy, which matters with so much hydrogen, and in our tests those of compounds rich in N–H bonds lay 0.06 to 0.19 eV per atom below their measured enthalpies.", "An organic compound can lie far above the hull and still keep, since its bonds change only over high barriers.", "The groups are judged by their atoms' distances, and leave out bonds to metals.", "A label such as C1 counts that element's sites, in the structure's order.", "The formation energy is relative to fcc Ag, graphite, O₂ molecules, N₂ molecules, H₂ molecules, orthorhombic S₈ and F₂ molecules.", "Our list of phases has no other structure of this formula, so none was compared.", "r²SCAN+rVV10 puts Cu's and Ag's filled d levels too high, so such a compound's gap is typically 0.6 to 1.1 eV too narrow, and can close."], "caution": "Some of these results are doubtful; see the notes after them.", "structure": {"cell": {"a": 8.517, "b": 6.419, "c": 9.996, "beta": 90.56}, "sites": [["Ag", "2a", -0.0119, -0.0185, 0.2642], ["C", "2a", 0.0569, 0.4678, 0.1666], ["C", "2a", 0.0773, 0.4719, 0.4232], ["C", "2a", 0.0051, 0.9586, 0.6993], ["C", "2a", 0.0274, 0.964, 0.9549], ["C", "2a", 0.2123, 0.492, 0.1292], ["C", "2a", 0.162, -0.052, 0.6628], ["C", "2a", 0.4672, 0.3191, 0.7107], ["O", "2a", 0.2904, -0.0235, 0.1681], ["O", "2a", 0.4599, 0.669, 0.8397], ["O", "2a", 0.391, 0.1542, 0.3678], ["N", "2a", 0.0696, 0.4838, 0.9421], ["N", "2a", 0.022, 0.9731, 0.4746], ["N", "2a", 0.2151, 0.4998, -0.0046], ["N", "2a", 0.1668, -0.0436, 0.5288], ["H", "2a", 0.2023, 0.478, 0.4409], ["H", "2a", 0.1518, 0.949, 0.9735], ["H", "2a", 0.3084, 0.538, 0.9369], ["H", "2a", 0.3188, 0.5036, 0.1874], ["H", "2a", 0.268, -0.066, 0.7221], ["H", "2a", 0.2615, -0.0086, 0.4708], ["S", "2a", 0.4259, 0.0567, 0.2401], ["F", "2a", 0.3371, 0.3667, 0.641], ["F", "2a", 0.4437, 0.6954, 0.3653], ["F", "2a", 0.4249, 0.2109, 0.8194]], "relaxed_in": "r²SCAN+rVV10", "before_relaxation": {"source": "a measured one from the Crystallography Open Database", "space_group": "P2_1", "cell": {"a": 8.635, "b": 6.8, "c": 9.996, "beta": 92.04}, "sites": [["Ag", "2a", 0.0354, 0, 0.2106], ["C", "2a", 0.0178, 0.4889, 0.2259], ["C", "2a", 0.0319, 0.4314, 0.4775], ["C", "2a", 0.0339, 0.999, 0.6357], ["C", "2a", 0.0829, 0.989, 0.8957], ["C", "2a", 0.1597, 0.4779, 0.1789], ["C", "2a", 0.1775, 0.0913, 0.5919], ["C", "2a", 0.4623, 0.3191, 0.7242], ["O", "2a", 0.3373, 0.0295, 0.1296], ["O", "2a", 0.4019, 0.6137, 0.8873], ["O", "2a", 0.4665, 0.1946, 0.3053], ["N", "2a", 0.0089, 0.4781, 0.9968], ["N", "2a", 0.0536, 0.9707, 0.414], ["N", "2a", 0.1589, 0.4712, 0.0429], ["N", "2a", 0.183, 0.0696, 0.4569], ["H", "2a", 0.1282, 0.3637, 0.4784], ["H", "2a", 0.1929, 0.9956, 0.8988], ["H", "2a", 0.2475, 0.4631, 0.9895], ["H", "2a", 0.249, 0.4753, 0.2372], ["H", "2a", 0.2531, 0.1549, 0.648], ["H", "2a", 0.2632, 0.1154, 0.4022], ["S", "2a", 0.4821, 0.0512, 0.2021], ["F", "2a", 0.3315, 0.3405, 0.6534], ["F", "2a", 0.4281, 0.758, 0.3546], ["F", "2a", 0.4427, 0.1883, 0.8197]]}}, "values": {"formation_energy_eV_per_atom": -0.483, "energy_above_hull_meV_per_atom": 297, "cohesive_energy_eV_per_atom": 4.67, "band_gap_eV": 3.82, "gap_is_direct": false, "least_direct_gap_eV": 3.97, "density_g_per_cm3": 2.38, "volume_Å3_per_atom": 10.93, "magnetic_order": "none", "covalent_groups_of_non_metals_per_formula_unit": {"C6H6N4": 1, "CF3O3S": 1}, "dimensions_of_bonding": 1, "is_polar": true, "nearest_neighbours_Å": {"N–H": 1.02, "C–H": 1.08, "C–N": 1.33, "C–F": 1.34, "C–C": 1.39, "O–S": 1.45, "Ag–N": 2.11}, "neighbours": {"Ag": "2 N at 2.11 and 2.12 Å (174° apart) and 1 O at 2.76 Å [AgN₂O, flat, with angles of 82, 103 and 174°]", "C1 and C3": "3 C at 1.39 to 1.45 Å", "C2, C4, C5 and C6": "1 H at 1.08 Å, 1 N at 1.33 to 1.34 Å and 1 C at 1.39 to 1.41 Å (N–C–C 107 to 111°)", "C7": "3 F at 1.34 Å and 1 S at 1.84 Å", "O1": "1 S at 1.45 Å and 1 Ag at 2.76 Å (S–O–Ag 124°)", "O2 and O3": "1 S at 1.46 Å", "N1 and N2": "1 C at 1.33 Å, 1 N at 1.35 Å (C–N–N 106°) and 1 Ag at 2.11 to 2.12 Å", "N3 and N4": "1 H at 1.02 Å, 1 C at 1.34 Å and 1 N at 1.35 Å (C–N–N 112°)", "H1, H2, H4 and H5": "1 C at 1.08 Å", "H3 and H6": "1 N at 1.02 Å, facing 1 O at 1.83 to 1.84 Å (N–H···O 157 to 167°)", "S": "3 O (1 at 1.45 and 2 at 1.46 Å) and 1 C at 1.84 Å", "F1, F2 and F3": "1 C at 1.34 Å"}, "shortest_distances_of_other_pairs_Å": {"Ag–F": 3.03, "Ag–C": 3.09}, "lowest_mixture_of_other_formulas": [{"formula": "NH4(HF)3F", "space_group": "R3c", "share_of_atoms": 0.24, "formation_energy_eV_per_atom": -1.365, "structure_is_from": "the Materials Project"}, {"formula": "C", "share_of_atoms": 0.22}, {"formula": "CO2", "space_group": "Pa-3", "share_of_atoms": 0.18, "formation_energy_eV_per_atom": -1.384, "structure_is_from": "the Materials Project"}, {"formula": "NH4HF2", "space_group": "Pmna", "share_of_atoms": 0.16, "formation_energy_eV_per_atom": -1.183, "structure_is_from": "the Materials Project"}, {"formula": "N2", "space_group": "P4_2/mnm", "share_of_atoms": 0.12, "formation_energy_eV_per_atom": -0.047, "structure_is_from": "the Materials Project"}, {"formula": "AgS2", "space_group": "Pa-3", "share_of_atoms": 0.04, "formation_energy_eV_per_atom": -0.093, "structure_is_by_analogy": true}, {"formula": "Ag2S", "space_group": "P2_1/c", "share_of_atoms": 0.04, "formation_energy_eV_per_atom": -0.107, "structure_is_from": "the Materials Project"}], "energy_above_that_mixture_meV_per_atom": 297}, "measured": ["The calculation began from the structure of COD 4330365 (Inorganic Chemistry, 2012, doi:10.1021/ic3011635)."], "notes_on_the_results": {"notes": ["The crystal's relaxation moved far from the starting structure.", "Its volume ends 7% smaller than in the measured structure from which it began. The calculation leaves out thermal and zero-point expansion.", "Through its 1 O and 2 N, Ag shares a corner with 1 S. Through its 3 O, S shares a corner with 1 Ag. That count leaves out C and F.", "The strongest bonds, judged by their lengths, form chains and separate CF₃SO₃ groups, and the shortest contact between those is O–H at 1.83 Å. Between atoms other than H it is Ag–O at 2.76 Å.", "Started from a learned potential's guess instead, DFT ends with 50 of the 50 atoms over 0.15 Å from the places that are given, by up to 0.63 Å for H. That is 28 meV lower for all 50 atoms together.", "No moments survive from a start with parallel spins.", "The band gap is indirect, from Γ to a point near k = (0.5, 0.38, −0.5). The least direct gap lies at a point near k = (0.5, 0.38, −0.5). Here k is in the reciprocal axes of the conventional cell."]}, "run_times": {"relaxation_and_ground_state": ["The learned potential PET-MAD, first guess at the structure, which DFT may not use (50 atoms): 62 s on 4 vCPUs (AMD EPYC).", "r²SCAN+rVV10 single point, 2 runs (50 atoms, 18 k-points, spin-polarised): 22 to 26 s each on 16 vCPUs (AMD EPYC).", "r²SCAN+rVV10 relaxation, 6 runs (50 atoms): from 18 s (24 k-points, 2 steps) to 85 s (24 k-points, 12 steps) on 16 vCPUs (AMD EPYC), summing to 4.4 min.", "r²SCAN+rVV10 single point with band energies, 2 runs (50 atoms, 24 k-points): 47 s (bands at 45 k-points) and 58 s (bands at 61 k-points) on 16 vCPUs (AMD EPYC).", "Together these used 1.9 vCPU-hours."]}}